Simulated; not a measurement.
{"formula": "Zr3CoNiRhAl3", "space_group": "P-6", "property": "orbital make-up of the electronic states", "method": {"name": "r²SCAN, with Löwdin's projections of the states", "program": "our DFT code", "known_error": "In our tests on 61 crystals, our DFT code and VASP agreed within 0.05 eV on a centre and 1 point on a share nine times in ten, but another choice of orbitals often changes a share by 10 to 60% of itself, and typically moves a centre by 0.1 eV, or by 0.3 for an early metal's d and 0.7 for a metal's p."}, "notes": ["Our DFT code projects the states on free atoms' orbitals, made orthogonal by Löwdin's method, and our own script averages over energy, so counts and shares are approximate.", "A shell's centre is the mean energy of the middle 80% of its filled states, over all its element's atoms, and its marks are the means around their 10% and 90% points. Its count includes its share of the bonds, so a formally empty shell has one too.", "Energies are from the Fermi level, and states are counted down to −12 eV, or −17 for Zr 4d and Al 3p. A shell may have gaps between its marks, so its centre is a mean and needn't be a level. Weight in a distant band can pull a mark far out, and the centre too.", "Densities of states are of both spins, and are converged to about 5%, except beside narrow peaks and in dips. Those at the Fermi level are averaged over about 0.1 eV, so beside a steep edge they take in its tail.", "The rest of the states lies in shells that aren't named, such as most elements' outer s, or in no orbital, as between the atoms. Most metals' empty p shells aren't projected on, so their neighbours' counts and shares take in part of that weight.", "The remaining notes are on the crystal's structure and ground state.", "r²SCAN puts the magnetic metals Cr, Fe and Co too low in energy beside many of their compounds, so one that has been made can seem unstable, most of all where that element is among its competing phases.", "r²SCAN can give a metal moments that are too large, or that the real one lacks, and can choose the wrong order."], "caution": "The crystal's structure or ground state is in some doubt; see the notes after the results.", "values": {"filled_shells": {"Zr 4d": {"electrons_per_atom": 3.0, "centre_eV": -2.33, "lower_mark_eV": -4.8, "upper_mark_eV": -0.4}, "Co 3d": {"electrons_per_atom": 7.8, "centre_eV": -2.04, "lower_mark_eV": -3.2, "upper_mark_eV": -0.9}, "Ni 3d": {"electrons_per_atom": 8.9, "centre_eV": -2.26, "lower_mark_eV": -3.4, "upper_mark_eV": -1.2}, "Rh 4d": {"electrons_per_atom": 8.3, "centre_eV": -3.01, "lower_mark_eV": -4.2, "upper_mark_eV": -1.4}, "Al 3p": {"electrons_per_atom": 2.4, "centre_eV": -2.88, "lower_mark_eV": -6.0, "upper_mark_eV": -0.5}}, "states_at_the_fermi_level_per_eV_per_atom": 0.51, "mean_states_per_eV_per_atom_in_ranges_from_the_fermi_level": {"−1.5 to 0 eV": 0.76, "−0.3 to 0 eV": 0.67, "0 to 0.3 eV": 0.41, "0 to 1.5 eV": 0.57}, "shares_at_the_fermi_level_percent": {"Zr 4d": 38, "Al 3p": 24, "Co 3d": 13, "Ni 3d": 8, "Rh 4d": 8, "the rest": 9}, "states_at_the_fermi_level_per_eV_per_atom_of_its_element": {"Zr 4d": 0.57, "Co 3d": 0.6, "Ni 3d": 0.38, "Rh 4d": 0.35, "Al 3p": 0.36}}, "structure": {"cell": {"a": 7.037, "c": 3.407}, "sites": [["Zr", "3j", 0.3247, 0.0712, 0], ["Co", "1b", 0, 0, 0.5], ["Ni", "1c", "1/3", "2/3", 0], ["Rh", "1f", "2/3", "1/3", 0.5], ["Al", "3k", 0.0864, 0.6669, 0.5]], "relaxed_in": "r²SCAN", "starting_structure": "a calculated one from the Open Quantum Materials Database"}, "ground_state": {"method": "r²SCAN", "program": "our DFT code", "energy_above_hull_meV_per_atom": 2, "magnetic_order": "ferromagnetic", "kind_of_order_is_decided_in_this_method": false}, "notes_on_the_results": {"notes": ["Within 1.5 eV of the Fermi level the density of states, per eV and atom and averaged over about 0.1 eV, is highest (1.13) at −1.45 eV. Within 1.5 eV of the Fermi level it is lowest (0.27) at +0.40 eV.", "The remaining notes are on the crystal's structure and ground state.", "The magnetic order is undecided, since the lowest states are too close to rank with confidence."]}, "run_times": {"this_property": ["Our DFT code, r²SCAN single point with density of states (9 atoms, 360 k-points, 2,299-point k-mesh for the density of states, spin-polarised): 55 s on 16 vCPUs (AMD EPYC)."]}}